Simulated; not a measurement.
{"formula": "BaZnOTe", "space_group": "P6_3mc", "property": "phonon spectrum", "method": {"name": "harmonic phonons by finite displacements in r²SCAN+rVV10", "program": "The DFT code for the forces and phonopy 4.13 for the interpolation, with our own scripts for the force constants and sums", "known_error": "In our tests of r²SCAN on insulators without moments, the highest optical frequency at Γ, without any longitudinal shift, was typically 1.3% from the measured one (91 crystals) and the entropy at 298 K 1.2% (62), with nine in ten within about 6 and 4%, but one soft polar mode was 30% too low."}, "notes": ["The force constants are from frozen waves at 4 distinct wavevectors, on a superlattice that is at least 8 Å across.", "The LO–TO splitting is from Born charges and ε∞ found by perturbation theory with r²SCAN.", "On a superlattice under 10 Å across the displacements may be off by 5% or more, since it has few of the long waves on which they rest.", "The sums over the modes are given whether or not the crystal survives to each temperature, and leave out anharmonicity and thermal expansion.", "An instability between the calculated wavevectors could be missed, as could a weak one to a uniform strain.", "The Debye temperature is that of a Debye spectrum with the same mean frequency, and can lie far from the usual one, which rests on the sound waves.", "The dispersion's lines are in the reciprocal axes of the conventional cell, and run from Γ up to the wave that doubles the primitive cell. A point with * is interpolated, which is least sure for the lowest branches, and can make a real mode imaginary. At ζ = 0 the longitudinal modes have their shift for that direction. On a superlattice under 10 Å across, a low mode with * can be off by half or more, as one was in our test of HfVGe.", "The values leave out spin–orbit coupling.", "The remaining notes are on the crystal's structure and ground state.", "The gap in r²SCAN+rVV10 is typically 20 to 30% too narrow, by our tests.", "With spin–orbit coupling a gap in r²SCAN+rVV10 is usually too narrow, so it needn't be nearer the real one than the gap without."], "values": {"has_imaginary_modes": false, "highest_frequency_cm-1": 578, "optical_frequencies_at_gamma_cm-1": [42, 42, 61, 61, 74, 74, 75, 110, 115, 145, 145, 145, 145, 171, 177, 273, 273, 276, 276, 525, 578], "frequencies_at_zone_boundary_cm-1": {"A": [27, 27, 27, 27, 46, 46, 69, 69, 69, 69, 128, 128, 145, 145, 145, 145, 175, 175, 274, 274, 274, 274, 578, 578], "M": [43, 57, 62, 76, 82, 88, 88, 92, 97, 107, 130, 134, 144, 145, 159, 162, 180, 180, 259, 260, 337, 349, 507, 508], "L": [49, 49, 67, 67, 88, 88, 90, 90, 101, 101, 132, 132, 145, 145, 160, 160, 180, 180, 260, 260, 343, 343, 507, 507]}, "dispersion_cm-1": {"(ζ, 0, 0)": {"ζ = 0": [0, 0, 0, 42, 42, 61, 61, 74, 75, 76, 110, 115, 145, 145, 145, 163, 171, 177, 273, 276, 276, 339, 525, 578], "ζ = 1/8*": [21, 25, 43, 45, 54, 60, 66, 75, 84, 90, 103, 112, 145, 145, 146, 162, 172, 176, 271, 273, 298, 341, 522, 560], "ζ = 1/4*": [36, 46, 47, 63, 70, 74, 81, 81, 97, 103, 108, 113, 145, 145, 150, 159, 176, 178, 267, 268, 324, 345, 515, 531], "ζ = 3/8*": [41, 54, 58, 72, 80, 81, 88, 91, 96, 109, 121, 127, 144, 145, 158, 161, 177, 180, 262, 262, 335, 348, 510, 512], "ζ = 1/2": [43, 57, 62, 76, 82, 88, 88, 92, 97, 107, 130, 134, 144, 145, 159, 162, 180, 180, 259, 260, 337, 349, 507, 508]}, "(ζ, ζ, 0)": {"ζ = 0": [0, 0, 0, 42, 42, 61, 61, 74, 75, 76, 110, 115, 145, 145, 145, 163, 171, 177, 273, 276, 276, 339, 525, 578], "ζ = 1/6*": [51, 52, 55, 62, 68, 83, 85, 87, 97, 103, 110, 113, 147, 147, 152, 158, 176, 177, 270, 270, 326, 342, 513, 523], "ζ = 1/4*": [62, 67, 74, 75, 80, 83, 89, 96, 108, 109, 122, 123, 150, 151, 155, 157, 176, 176, 278, 281, 322, 332, 507, 507], "ζ = 1/3*": [69, 69, 75, 80, 89, 89, 91, 91, 116, 121, 121, 124, 149, 149, 156, 156, 175, 176, 301, 301, 308, 308, 503, 505], "ζ = 1/2": [43, 57, 62, 76, 82, 88, 88, 92, 97, 107, 130, 134, 144, 145, 159, 162, 180, 180, 259, 260, 337, 349, 507, 508]}, "(0, 0, ζ)": {"ζ = 0": [0, 0, 0, 42, 42, 61, 61, 74, 74, 75, 110, 140, 145, 145, 145, 145, 173, 177, 273, 273, 276, 276, 578, 578], "ζ = 1/8*": [7, 7, 12, 41, 41, 62, 62, 72, 73, 73, 112, 139, 145, 145, 145, 145, 173, 177, 273, 273, 276, 276, 578, 578], "ζ = 1/4*": [14, 14, 24, 37, 37, 64, 64, 66, 72, 72, 117, 137, 145, 145, 145, 145, 173, 177, 273, 273, 275, 275, 578, 578], "ζ = 3/8*": [20, 20, 32, 32, 35, 56, 67, 67, 71, 71, 123, 133, 145, 145, 145, 145, 174, 176, 274, 274, 275, 275, 578, 578], "ζ = 1/2": [27, 27, 27, 27, 46, 46, 69, 69, 69, 69, 128, 128, 145, 145, 145, 145, 175, 175, 274, 274, 274, 274, 578, 578]}}, "density_of_states": {"bin_width_cm-1": 40, "percent_of_modes": [2, 21, 23, 20, 9, 0, 7, 2, 7, 0, 0, 0, 6, 2, 0]}, "mean_frequency_cm-1": 175, "mean_frequency_by_element_cm-1": {"Ba": 98, "Zn": 148, "O": 348, "Te": 104}, "debye_temperature_of_the_mean_frequency_K": 335, "widest_gap_cm-1": 154, "branch_groups": [{"branches": 16, "range_cm-1": [0, 163], "kinetic_energy_percent": {"Ba": 35, "Te": 35, "Zn": 29}}, {"branches": 2, "range_cm-1": [171, 180], "kinetic_energy_percent": {"Zn": 56, "Te": 22, "Ba": 15}}, {"branches": 4, "range_cm-1": [259, 349], "kinetic_energy_percent": {"O": 95}}, {"branches": 2, "range_cm-1": [503, 578], "kinetic_energy_percent": {"O": 86, "Zn": 14}}], "zero_point_energy_meV_per_atom": 32.5, "vibrational_free_energy_meV_per_atom": {"50 K": 32, "100 K": 26, "200 K": 4, "298 K": -28, "600 K": -171, "1000 K": -419}, "vibrational_entropy_J_per_K_mol_atoms": {"50 K": 5.4, "100 K": 14.3, "200 K": 27.5, "298 K": 36.3, "600 K": 53.0, "1000 K": 65.5}, "isochoric_heat_capacity_J_per_K_mol_atoms": {"50 K": 9.4, "100 K": 16.2, "200 K": 21.3, "298 K": 23.0, "600 K": 24.4, "1000 K": 24.7}, "isochoric_specific_heat_at_298_K_J_per_g_K": 0.266, "mean_on_site_force_constant_N_per_m": {"Ba": 95, "Zn": 118, "O": 128, "Te": 95}, "rms_displacement_along_one_axis_at_298_K_Å": {"Ba": 0.1, "Zn": 0.113, "O": 0.108, "Te": 0.099}, "rms_displacement_along_one_axis_at_0_K_Å": {"Ba": 0.039, "Zn": 0.048, "O": 0.062, "Te": 0.039}, "rms_displacement_by_axis_at_298_K_Å": {"Ba": {"c": 0.103, "perpendicular to c": 0.098}, "Zn": {"c": 0.104, "perpendicular to c": 0.118}, "O": {"c": 0.103, "perpendicular to c": 0.111}, "Te": {"c": 0.095, "perpendicular to c": 0.101}}}, "structure": {"cell": {"a": 4.302, "c": 12.691}, "sites": [["Ba", "2b", "1/3", "2/3", 0], ["Zn", "2a", 0, 0, 0.2037], ["O", "2a", 0, 0, 0.0549], ["Te", "2b", "1/3", "2/3", 0.285]], "relaxed_in": "r²SCAN+rVV10", "starting_structure": "a calculated one, made by putting other elements into a structure from the Materials Project or the Crystallography Open Database and relaxing it with the learned potential PET-OMat"}, "ground_state": {"method": "r²SCAN+rVV10", "program": "dft", "energy_above_hull_meV_per_atom": 34, "magnetic_order": "none"}, "notes_on_the_results": {"notes": ["The optical frequencies at Γ are without the shift of the longitudinal modes, which takes none above the highest.", "The zone's boundary is listed only where a wave doubles the cell. The softest mode there has 39% of its kinetic energy on Ba, 37% on Te and 20% on Zn, and moves the atoms mostly perpendicular to c."]}, "run_times": {"this_property": ["r²SCAN+rVV10 single point (8 atoms, 192 k-points): 18 s on 4 vCPUs (AMD EPYC).", "r²SCAN+rVV10 single point, 28 runs: from 10 s (8 atoms, 192 k-points) to 24 s (16 atoms, 96 k-points) on 16 vCPUs (AMD EPYC), summing to 8.4 min.", "r²SCAN DFPT permittivity and Born charges with their ground state (8 atoms, 147 k-points, 243-point k-mesh for the density and further k-points of its own for the field's response): 35 s on 16 vCPUs (AMD EPYC).", "phonopy, phonon spectrum and thermal properties from given force constants (8 atoms): 2 s on 4 vCPUs (AMD EPYC).", "phonopy, phonon density of states from given force constants (8 atoms): 2 s on 4 vCPUs (AMD EPYC).", "phonopy, phonon dispersion from given force constants (8 atoms): 2 s on 4 vCPUs (AMD EPYC).", "Together these used 2.4 vCPU-hours."]}}